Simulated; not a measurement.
{"formula": "Hf2ON2", "space_group": "P1", "property": "point defect", "of": {"defect": "interstitial N"}, "method": {"name": "HSE06 supercell at one k-point, with the atoms held where r²SCAN left them after a search in PBEsol, and corrected for its size", "program": "VASP 6.6.1, with our DFT code for the band gap and the permittivities, and pydefect 0.10.1 for the correction"}, "notes": ["Charges from +3 to −3 were calculated, in a supercell of 80 atoms whose images lie 10.0 Å apart. There, at one mean-value k-point, away from Γ, VASP relaxed 33 defect structures with PBEsol, and then, with r²SCAN, the best at each charge that the defect held. A relaxation stops, often at its first step in the second functional, once it is predicted to gain under 4 meV more in the first or 8 meV in the second, and that gain is counted. One that runs out of steps may have up to 50 meV left. The size correction (after Kumagai and Oba) uses a static permittivity of 24 to 26 by axis.", "The search stops at a charge of +3, though the defect has more electrons to lose. So a level may be missing where the Fermi level is low.", "Each charge's spin was chosen at a k-point that splits degenerate levels, and in PBEsol unless another came close there, so a higher one may be the true one. Only its likeliest places were calculated, so a lower one may have been missed. Only the nearest neighbours are listed, so longer bonds may be left out.", "The remaining notes are on the crystal's structure and ground state.", "The gap in r²SCAN is typically 20 to 30% too narrow, by our tests."], "caution": "Some of these results are doubtful; see the notes after them.", "values": {"host_band_gap_eV": 3.16, "stable_charges": [3, 2, 1, 0, -1, -3], "further_charges_may_be_stable": true, "transition_levels": [{"charges": "+3/+2", "above_valence_band_eV": 0.69, "below_conduction_band_eV": 2.47}, {"charges": "+2/+1", "above_valence_band_eV": 0.99, "below_conduction_band_eV": 2.17}, {"charges": "+1/0", "above_valence_band_eV": 1.48, "below_conduction_band_eV": 1.68}, {"charges": "0/-1", "above_valence_band_eV": 1.63, "below_conduction_band_eV": 1.52}, {"charges": "-1/-3", "above_valence_band_eV": 1.83, "below_conduction_band_eV": 1.33}]}, "structure": {"cell": {"a": 8.684, "b": 8.703, "c": 8.708, "alpha": 109.33, "beta": 109.51, "gamma": 109.39}, "sites": [["Hf", "1a", 0, 0, 0], ["Hf", "1a", 0.0101, 0.5, 0.5016], ["Hf", "1a", 0.036, 0.2511, 0.7815], ["Hf", "1a", 0.2265, 0.4716, 0.2614], ["Hf", "1a", 0.2621, 0.2144, 0.4668], ["Hf", "1a", 0.2725, 0.7152, 0.9689], ["Hf", "1a", 0.3003, 0.0375, 0.7523], ["Hf", "1a", 0.4831, 0.7432, 0.7117], ["Hf", "1a", 0.5101, 0.001, 0.4894], ["Hf", "1a", 0.5303, 0.5073, 0.0077], ["Hf", "1a", 0.5488, 0.2533, 0.2856], ["Hf", "1a", 0.7275, 0.9585, 0.2493], ["Hf", "1a", 0.7551, 0.7825, 0.5299], ["Hf", "1a", 0.7696, 0.2968, 0.0369], ["Hf", "1a", 0.7929, 0.5306, 0.7409], ["Hf", "1a", 0.9803, 0.7546, 0.2206], ["O", "1a", 0.0552, 0.9895, 0.766], ["O", "1a", 0.0639, 0.7807, 0.0134], ["O", "1a", 0.2375, 0.7772, 0.7392], ["O", "1a", 0.2675, 0.2704, 0.7287], ["O", "1a", 0.2849, 0.238, 0.2262], ["O", "1a", 0.2885, 0.5127, 0.0482], ["O", "1a", 0.5558, 0.0291, 0.7769], ["O", "1a", 0.7884, 0.2304, 0.2672], ["N", "1a", 0.0089, 0.4627, 0.7349], ["N", "1a", 0.024, 0.5448, 0.2754], ["N", "1a", 0.2409, 0.9575, 0.475], ["N", "1a", 0.2532, 0.4657, 0.5156], ["N", "1a", 0.4645, 0.9669, 0.2257], ["N", "1a", 0.4765, 0.727, 0.45], ["N", "1a", 0.5003, 0.2602, 0.0321], ["N", "1a", 0.5177, 0.7343, 0.9622], ["N", "1a", 0.5436, 0.2743, 0.5446], ["N", "1a", 0.7433, 0.4907, 0.9544], ["N", "1a", 0.7447, 0.7663, 0.7746], ["N", "1a", 0.7518, 0.7271, 0.2706], ["N", "1a", 0.7752, 0.5336, 0.4843], ["N", "1a", 0.7886, 0.047, 0.5361], ["N", "1a", 0.9653, 0.2254, 0.984], ["N", "1a", 0.9786, 0.0157, 0.2351]], "relaxed_in": "r²SCAN", "starting_structure": "a calculated one from the Materials Project"}, "ground_state": {"method": "r²SCAN", "program": "our DFT code", "energy_above_hull_meV_per_atom": 6, "magnetic_order": "none"}, "notes_on_the_results": {"notes": ["VASP then ran HSE06 on eight of the defect's structures and on the perfect cell, with the atoms held. Those are the states that were stable in r²SCAN or might become so, and the hybrid hasn't tested any other charge. The valence-band top is the perfect cell's highest level, moved by r²SCAN's step from its k-point to the true top, and the gap of 3.2 eV is HSE06's by our DFT code. These values leave out spin–orbit coupling, which hardly changes the ground state's gap.", "As the Fermi level rises through the gap, the defect's charge goes from +3 to +2, then +1, then 0, then −1, then −3. (+3/+2) lies 0.69 eV above the valence-band top and 2.47 eV below the conduction-band bottom. (+2/+1) lies 0.99 eV above the valence-band top and 2.17 eV below the conduction-band bottom. (+1/0) lies 1.48 eV above the valence-band top and 1.68 eV below the conduction-band bottom. (0/−1) lies 1.63 eV above the valence-band top and 1.52 eV below the conduction-band bottom. (−1/−3) lies 1.83 eV above the valence-band top and 1.33 eV below the conduction-band bottom. It takes more than one electron at once (negative U), and there the charge −2 lies 0.77 eV higher.", "Counting from the valence-band top, the study from r²SCAN's energies, in the same gap, has (+3/+2) at 0.66 eV; (+2/+1) at 0.85 eV; (+1/0) at 1.42 eV; (0/−1) at 1.61 eV; (−1/−3) at 1.70 eV.", "At a charge of −3, it has 4 Hf at 2.05 to 2.14 Å and 2 O at 2.49 Å. At a charge of −1, it has 1 N at 1.44 Å. At a charge of 0, with one unpaired electron and 68% of the atoms' spin on two N, it has 1 N at 1.35 Å. At a charge of +1, it has 1 N at 1.26 Å, and one N atom has moved 0.7 Å away from it. At a charge of +2, with one unpaired electron and 71% of the atoms' spin on three N, it has 2 N at 1.40 Å.", "At a charge of +1, HSE06 leaves a force of 1.2 eV/Å, net of any in the perfect cell, on an atom, so that state might gain up to some tenths of an eV by relaxing.", "The charge 0 is stable by only 0.07 eV, which is within this method's error, so it may not be stable at all. HSE06 often makes so wide a gap too narrow, by a few tenths of an eV or, in the widest, by over 2 eV, so levels may lie further from one edge or both than is given, and one just inside the true gap may be missed.", "The remaining notes are on the crystal's structure and ground state.", "The crystal lies 6 meV per atom above another structure of this formula, one from the Materials Project in space group P1 too but with its atoms arranged differently."], "on_the_method": {"known_error": "This sort of defect wasn't checked systematically, but donors' levels deeper than 0.1 eV were 0.3 eV from measured ones on average, and anion vacancies' 0.5 eV."}}, "run_times": {"this_property": ["Our DFT code, r²SCAN single point (40 atoms, 3×3×3 k-mesh): 17 s on 16 vCPUs (AMD EPYC).", "Our DFT code, HSE06 single point with band energies (40 atoms, 3×3×3 k-mesh, bands at 3 k-points): 11 min on 32 vCPUs (Intel Xeon).", "Our DFT code, r²SCAN single point with band energies (40 atoms, 48 k-points, bands at 4 k-points): 1.7 min on 16 vCPUs (Intel Xeon).", "Our DFT code, r²SCAN DFPT Γ-point phonons, permittivity and Born charges with their ground state (40 atoms, 3×3×3 k-mesh, further k-points of its own for the field's response): 9.5 min on 16 vCPUs (AMD EPYC).", "pydefect, finite-size charge corrections, 55 runs: 1 to 7 s each on 4 vCPUs, summing to 2.4 min.", "Its runs, timed or not, include those on the perfect crystal, and the semilocal search for the defect's structures."]}}